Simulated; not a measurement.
{"series": "CH3N(CH3)CH2CHN(CH3)CH3* → CH3N(CH3)CH2CN(CH3)CH3* + H*, on the clean faces of conductors", "what_changes": "the face", "about": "These values are gathered from the members' own records, and the series may have further members that aren't given here. A pair of members is compared in the methods that have both. The methods disagree on it if two put it in opposite orders, each by more than any stated margin, and it's otherwise too close to tell if one is within that margin. Signs are counted likewise. A percentage is null where the mean size is within the margin. Agreement between methods doesn't show that they're right.", "quantities": [{"quantity": "the reaction's energy, in eV", "methods_and_checks": ["Plane-wave PAW DFT. rev-vdW-DF2 made the structures and vibrations, from starts that learned potentials proposed, and r²SCAN+rVV10, optB88-vdW and RPBE are single points on those structures. optB88-vdW is close kin to rev-vdW-DF2, so their agreement shows little, and RPBE has no dispersion, so it binds large fragments too weakly. A star marks what is adsorbed. Each fragment is alone in its cell on a clean face, where a film that grows is crowded and rough. Energies are electronic, with no zero-point energy unless they say so. Against 9 binding energies of H, O and small molecules on Ru, Rh and Ir, derived from measurements, the mean absolute error was 0.33 eV (29% of the mean size) in rev-vdW-DF2, 0.49 (43%) in r²SCAN+rVV10, 0.33 (29%) in optB88-vdW and 0.29 (25%) in RPBE. In rev-vdW-DF2, all of them were too strong. RPBE's error is mostly that of NH₃ and two alkanes, which it binds too weakly or not at all. In rev-vdW-DF2, 7 differences between them of over 0.2 eV (0.61 on average) were 25% off, and 100% had the right sign. So rev-vdW-DF2 missed our pass mark (0.2 eV and 25%, with differences under 50% off and 85% right in sign). Trends between faces are barely tested. No measured case had a halogen, a precursor or a large ligand, or was on Mo or a compound."], "members": [{"member": "Co(0001)", "rev-vdW-DF2": -0.19, "r²SCAN+rVV10": 0.03, "optB88-vdW": -0.15, "RPBE": -0.09}, {"member": "Ni(111)", "rev-vdW-DF2": -0.22, "r²SCAN+rVV10": -0.26, "optB88-vdW": -0.14, "RPBE": -0.16}, {"member": "NiAl(110)", "rev-vdW-DF2": 0.24, "r²SCAN+rVV10": 0.17, "optB88-vdW": 0.28, "RPBE": 0.39}], "agreement": {"margin": 0.05, "all methods but RPBE": {"on_each_member's_sign": {"agree": 2, "disagree": 0, "too_close_to_tell": 1}, "on_each_pair's_order": {"agree": 2, "disagree": 0, "too_close_to_tell": 1}}, "all methods": {"on_each_member's_sign": {"agree": 2, "disagree": 0, "too_close_to_tell": 1}, "on_each_pair's_order": {"agree": 2, "disagree": 0, "too_close_to_tell": 1}}, "r²SCAN+rVV10 against rev-vdW-DF2": {"on_each_member's_sign": {"agree": 2, "disagree": 0, "too_close_to_tell": 1}, "on_each_pair's_order": {"agree": 2, "disagree": 0, "too_close_to_tell": 1}, "mean_difference": 0.0367, "mean_absolute_difference_as_percent_of_the_mean_size": 50.8, "mean_absolute_difference_in_changes_between_members_as_percent_of_their_mean_size": 63.0}, "optB88-vdW against rev-vdW-DF2": {"on_each_member's_sign": {"agree": 3, "disagree": 0}, "on_each_pair's_order": {"agree": 2, "disagree": 0, "too_close_to_tell": 1}, "mean_difference": 0.0533, "mean_absolute_difference_as_percent_of_the_mean_size": 24.6, "mean_absolute_difference_in_changes_between_members_as_percent_of_their_mean_size": 8.7}, "RPBE against rev-vdW-DF2": {"on_each_member's_sign": {"agree": 3, "disagree": 0}, "on_each_pair's_order": {"agree": 2, "disagree": 0, "too_close_to_tell": 1}, "mean_difference": 0.103, "mean_absolute_difference_as_percent_of_the_mean_size": 47.7, "mean_absolute_difference_in_changes_between_members_as_percent_of_their_mean_size": 19.6}}}, {"quantity": "the barrier, as the rise from the reactants to the highest of them, the top and the products, in eV", "methods_and_checks": ["Plane-wave PAW DFT. rev-vdW-DF2 made the structures and vibrations, from starts that learned potentials proposed, and r²SCAN+rVV10, optB88-vdW and RPBE are single points on those structures. optB88-vdW is close kin to rev-vdW-DF2, so their agreement shows little, and RPBE has no dispersion, so it binds large fragments too weakly. A star marks what is adsorbed. Each fragment is alone in its cell on a clean face, where a film that grows is crowded and rough. Energies are electronic, with no zero-point energy unless they say so. Against 15 barriers of small molecules on Ru, Rh, Ir and NiAl, derived from measurements (three are those of functionals that match molecular beams, one of them RPBE), the mean absolute error was 0.41 eV (46% of the mean size) in rev-vdW-DF2, 0.50 (55%) in r²SCAN+rVV10, 0.35 (39%) in optB88-vdW and 0.16 (18%) in RPBE. On average rev-vdW-DF2 put the 7 from the gas 0.56 eV (77%) too low, the 5 splittings on the surface 0.29 eV (31%) too low and the 3 recombinations 0.28 eV (22%) too high. In rev-vdW-DF2, 29 differences between them of over 0.2 eV (0.87 on average) were 58% off, and 86% had the right sign. So rev-vdW-DF2 missed our pass mark (0.2 eV and 25%, with differences under 50% off and 85% right in sign). RPBE met it. Trends between faces are barely tested. No measured case had a halogen, a precursor or a large ligand, or was on Mo or a silicide."], "members": [{"member": "Co(0001)", "rev-vdW-DF2": 0.42, "r²SCAN+rVV10": 0.61, "optB88-vdW": 0.48, "RPBE": 0.57}, {"member": "Ni(111)", "rev-vdW-DF2": 0.5, "r²SCAN+rVV10": 0.45, "optB88-vdW": 0.59, "RPBE": 0.58}, {"member": "NiAl(110)", "rev-vdW-DF2": 0.91, "r²SCAN+rVV10": 0.9, "optB88-vdW": 0.97, "RPBE": 1.06}], "agreement": {"margin": 0.05, "all methods but RPBE": {"on_each_member's_sign": {"agree": 3, "disagree": 0}, "on_each_pair's_order": {"agree": 2, "disagree": 1}}, "all methods": {"on_each_member's_sign": {"agree": 3, "disagree": 0}, "on_each_pair's_order": {"agree": 2, "disagree": 1}}, "r²SCAN+rVV10 against rev-vdW-DF2": {"on_each_member's_sign": {"agree": 3, "disagree": 0}, "on_each_pair's_order": {"agree": 2, "disagree": 1}, "mean_difference": 0.0433, "mean_absolute_difference_as_percent_of_the_mean_size": 13.7, "mean_absolute_difference_in_changes_between_members_as_percent_of_their_mean_size": 49.0}, "optB88-vdW against rev-vdW-DF2": {"on_each_member's_sign": {"agree": 3, "disagree": 0}, "on_each_pair's_order": {"agree": 3, "disagree": 0}, "mean_difference": 0.07, "mean_absolute_difference_as_percent_of_the_mean_size": 11.5, "mean_absolute_difference_in_changes_between_members_as_percent_of_their_mean_size": 6.1}, "RPBE against rev-vdW-DF2": {"on_each_member's_sign": {"agree": 3, "disagree": 0}, "on_each_pair's_order": {"agree": 2, "disagree": 0, "too_close_to_tell": 1}, "mean_difference": 0.127, "mean_absolute_difference_as_percent_of_the_mean_size": 20.8, "mean_absolute_difference_in_changes_between_members_as_percent_of_their_mean_size": 14.3}}}]}